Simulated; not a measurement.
{"formula": "YMn2Si2", "space_group": "I4/mmm", "property": "magnetic moments under pressure", "method": {"name": "r²SCAN, from cells of slightly less and more volume with the shape and atoms relaxed, at 0 K", "program": "dft", "known_error": "In our tests of r²SCAN on three strongly magnetic metals, the net moment's fall with pressure was within 12% of the measured one in two of them, but three times too small in YFe₂, and in 29 crystals whose d ln m/d ln V was 1 or more, another meta-GGA found no magnetic order in half, and typically differed by a factor of two in the rest."}, "notes": ["r²SCAN can give V, Cr or Mn moments that are too large, or that the real metal lacks, and may then make it far too soft. In one test, on ten metals in which a third or more of the atoms were of those elements and had at least 1 μB, three bulk moduli were 24 to 43% below the measured ones, and the rest within 18%.", "The remaining notes are on the crystal's structure and ground state.", "r²SCAN can give a metal moments that are too large, or that the real one lacks, and can choose the wrong order."], "values": {"log_moment_slope_with_log_volume": 0.99, "hydrostatic_bulk_modulus_GPa": 128}, "structure": {"cell": {"a": 3.882, "c": 10.486}, "sites": [["Y", "2a", 0, 0, 0], ["Mn", "4d", 0, 0.5, 0.25], ["Si", "4e", 0, 0, 0.3821]], "relaxed_in": "r²SCAN", "starting_structure": "a calculated one from the Materials Project"}, "ground_state": {"method": "r²SCAN", "program": "dft", "energy_above_hull_meV_per_atom": 0, "magnetic_order": "antiferromagnetic"}, "notes_on_the_results": {"notes": ["With 2% less and more volume (steps of 0.02 in ln V), and the shape and atoms relaxed, in the same magnetic order, the pressure changes by +2.67 and −2.44 GPa, which is a bulk modulus of 128 GPa. Each 1% of volume changes a by 0.32% and c by 0.37%.", "The integral of the spin density's size, which is 1.12 μB per atom, changes by −1.97% when squeezed and by +2.00% when stretched, so d ln m/d ln V is 0.99."]}, "run_times": {"this_property": ["r²SCAN relaxation in a fixed cell, 5 runs (10 atoms, 588 k-points, spin-polarised): from 13 s (2 steps) to 22 s (3 steps) on 16 vCPUs, summing to 90 s."]}}